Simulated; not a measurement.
{"fragment": "Al(CH3CH(CH2)CH3)2(CH3O)", "formula": "AlC9H21O", "abbreviations": {"CH3CH(CH2)CH3": "isobutyl, C4H9"}, "face": "Al₃Ta(110)", "about": "Part of a network of reactions for the thermal atomic layer deposition of Al3Ta on itself. The slab was cut from the crystal at rev-vdW-DF2's lattice (a = 3.846, c = 8.550 Å), and is 8.1 Å thick, with its lowest 57% of atoms held and Al outermost. In rev-vdW-DF2 it had the lowest surface energy of 23 endings of 9 low-index faces that aren't polar, each in its smallest cell, at chemical potentials midway between those of the film's equilibria with its two neighbouring solids. In rev-vdW-DF2's tests of this slab with Cl, CO and an adatom, a finer k-mesh than the energies' moved an energy of adsorption by up to 0.01 eV (0.7%), a wider cell (where the site was the same) by 0.01 eV (0.6%), and more held layers by 0.04 eV (2.3%), where the percentages are of those energies' mean size.", "method": "Plane-wave PAW DFT. rev-vdW-DF2 made the structures and vibrations, from starts that learned potentials proposed, and r²SCAN+rVV10, optB88-vdW and RPBE are single points on those structures. optB88-vdW is close kin to rev-vdW-DF2, so their agreement shows little, and RPBE has no dispersion, so it binds large fragments too weakly. A star marks what is adsorbed. Each fragment is alone in its cell on a clean face, where a film that grows is crowded and rough. Energies are electronic, with no zero-point energy unless they say so. The slab is Al88Ta24, with its lowest 64 atoms held, in a cell of 1.86 nm² by 27.5 Å, with a dipole correction. Its k-mesh is 2×2 shifted for structures and 3×3 shifted for energies, which are extrapolated from a Gaussian smearing of 0.2 eV. Each energy had a search for lower electronic states. rev-vdW-DF2's also tested for a magnet, and the other methods have spin only where it found one. Free molecules and solids were relaxed in rev-vdW-DF2 too, in cells and meshes of their own, and each method has one cutoff for them and the slab. Atoms count as bonded within 1.22 times the sum of their covalent radii plus 0.1 Å, and hollows of different stacking aren't told apart. Wavenumbers are with the slab held still, so by the reduced mass the stretch of a bond to one of its atoms is too low, by up to about half where that atom is much the lighter.", "search": "The learned potential PET-MAD relaxed 112 starts, which were made by docking it at random sites. It then tried 96 changes to the lowest. Another learned potential relaxed 144 more starts. DFT relaxed 5 of the proposed structures.", "known_errors": ["Against 9 binding energies of H, O and small molecules on Ru, Rh and Ir, derived from measurements, the mean absolute error was 0.33 eV (29% of the mean size) in rev-vdW-DF2, 0.49 (43%) in r²SCAN+rVV10, 0.33 (29%) in optB88-vdW and 0.29 (25%) in RPBE. In rev-vdW-DF2, all of them were too strong. RPBE's error is mostly that of NH₃ and two alkanes, which it binds too weakly or not at all. In rev-vdW-DF2, 7 differences between them of over 0.2 eV (0.61 on average) were 25% off, and 100% had the right sign. So rev-vdW-DF2 missed our pass mark (0.2 eV and 25%, with differences under 50% off and 85% right in sign). Trends between faces are barely tested. No measured case had a halogen, a precursor or a large ligand, or was on Mo or a compound.", "In all 26 whole reactions that were checked against tabulated enthalpies (of metal halides, carbonyls and RuO₄), all four methods put the way from the gaseous precursor to the film too far uphill, by a mean 1.6 to 1.9 eV a molecule (47% to 57% of the mean size). Their spread doesn't show this error, and how it's shared among the steps is unknown.", "A random 75 early fragments were searched again, about three times as hard and from another seed. In rev-vdW-DF2 that found a state over 0.1 eV lower (3% of a mean formation energy) in 6 of them, by at most 0.8 eV. The larger ones among them had had about 50 to 65 starts on PET-MAD, where later ones have 112."], "first_starts_that_became_something_else_on_PET-MAD": {"Al(CH3CH(CH2)CH3)(CH3O)* + CH3CH(CH2)CH3*": 26}, "adsorption_energy_eV": {"reaction": "Al(CH3CH(CH2)CH3)2(CH3O)(g) → Al(CH3CH(CH2)CH3)2(CH3O)*", "rev-vdW-DF2": -2.35, "r²SCAN+rVV10": -2.55, "optB88-vdW": -2.4, "RPBE": -0.74, "range": "1.81 eV, 90% of their mean size (0.20 eV without RPBE)", "signs": "agree"}, "formation_energy_eV": {"reaction": "Al(solid) + 9 CH4(g) + H2O(g) → Al(CH3CH(CH2)CH3)2(CH3O)* + 8.5 H2(g)", "rev-vdW-DF2": 3.19, "r²SCAN+rVV10": 3.75, "optB88-vdW": 2.85, "RPBE": 6.29, "range": "3.44 eV, 86% of their mean size (0.90 eV without RPBE)", "signs": "agree"}, "desorption": {"about": "Whole, by detailed balance with an ideal gas, assuming that every collision sticks with no barrier, on 15 sites a nm². It may react sooner. The adsorbate's atoms vibrate harmonically on a rigid slab, with imaginary modes and those under 50 cm⁻¹ raised to that, which understates the entropy of what is loosely bound.", "°C": [200, 300, 400], "rev-vdW-DF2_zero_point_change_on_adsorbing_eV": -0.01, "free_energy_of_adsorption_at_10_Pa_eV": {"rev-vdW-DF2": [-0.85, -0.54, -0.24], "r²SCAN+rVV10": [-1.05, -0.74, -0.44], "optB88-vdW": [-0.91, -0.6, -0.3], "RPBE": [0.75, 1.06, 1.36]}, "log10_rate_constant_per_s": {"rev-vdW-DF2": [-5.3, -1.0, 1.9], "r²SCAN+rVV10": [-7.4, -2.8, 0.4], "optB88-vdW": [-5.9, -1.5, 1.5], "RPBE": [11.8, 13.1, 13.9], "range": [19.2, 15.9, 13.5], "range_without_RPBE": [2.1, 1.8, 1.5]}}, "in_rev-vdW-DF2": {"bonded": "Al to 2 Al and 1 Ta; C to 1 Al; O to 1 Al", "bonds_to_the_slab_Å": {"Al1–Al(s)": [2.73, 2.77], "Al1–Ta(s)": [2.76], "C15–Al(s)": [2.11], "O32–Al(s)": [1.88]}, "own_bonds_Å": {"Al1–C2": 1.99, "C2–C5": 1.54, "C5–C7": 1.53, "C5–C11": 1.53, "C15–C18": 1.54, "C18–C20": 1.53, "C18–C24": 1.53, "Al1–O32": 1.87, "C28–O32": 1.43}, "bader_charge_e": -1.02, "bader_charges_e": {"Al1": 1.49, "C2": -0.66, "C5": 0.07, "C7": 0.03, "C11": 0.01, "C15": -0.7, "C18": 0.07, "C20": 0.03, "C24": 0.01, "C28": 0.48, "O32": -1.47}, "work_function_eV": {"clean": 4.01, "with_it": 3.64}, "d_band_centre_of_the_bonded_atoms_when_clean_eV": 0.47, "largest_move_of_a_slab_atom_Å": 0.23, "wavenumbers_cm-1": "30 44 52 59 63 68 80 88 103 108 124 147 156 173 189 203 215 242 245 252 275 298 347 375 381 389 398 424 485 520 581 631 649 800 801 892 894 933 933 940 940 985 996 1011 1043 1047 1132 1141 1149 1153 1159 1164 1175 1201 1276 1279 1284 1294 1343 1345 1359 1363 1371 1384 1423 1426 1428 1434 1436 1437 1441 1445 1448 1449 1451 2679 2737 2873 2883 2906 2913 2914 2919 2923 2923 2926 2976 2977 2983 2988 2988 2992 2996 2997 2999 3015", "poses_and_their_eV_above_it_on_the_structures_mesh": [["Al to 2 Al and 1 Ta; C to 1 Al; O to 1 Al", 0.0], ["Al to 3 Al and 1 Ta; C to 1 Al; O to 1 Al", 0.13], ["Al to 2 Al and 1 Ta; C to 1 Al; O to 1 Al", 0.13]], "structure_Å": "Al1 0.00 0.00 1.55; C2 -0.57 -1.06 3.14; H3 -0.21 -0.59 4.08; H4 -0.06 -2.04 3.08; C5 -2.09 -1.29 3.24; H6 -2.46 -1.64 2.25; C7 -2.45 -2.40 4.23; H8 -3.53 -2.58 4.26; H9 -1.95 -3.34 3.96; H10 -2.12 -2.13 5.25; C11 -2.84 0.00 3.57; H12 -2.65 0.79 2.82; H13 -3.93 -0.17 3.60; H14 -2.53 0.39 4.55; C15 2.42 0.59 2.31; H16 1.59 0.56 3.04; H17 2.74 1.65 2.35; C18 3.52 -0.31 2.91; H19 4.36 -0.38 2.17; C20 4.13 0.31 4.17; H21 4.93 -0.33 4.58; H22 4.56 1.30 3.96; H23 3.36 0.43 4.95; C24 3.01 -1.73 3.18; H25 2.57 -2.18 2.28; H26 3.83 -2.38 3.51; H27 2.24 -1.72 3.97; C28 -0.23 2.63 3.04; H29 -1.07 3.35 3.00; H30 0.71 3.19 3.11; H31 -0.35 1.99 3.92; O32 -0.24 1.83 1.85; Ta(s) -0.17 -0.27 -1.19; Al(s) 0.01 2.34 0.07; Al(s) 2.31 0.54 0.21"}, "doubts": ["Some of these results are doubtful; see the notes after them."], "notes_on_the_results": {"doubts": ["It is 0.13 eV higher in rev-vdW-DF2 in the lowest pose found with no bond past the usual limit.", "In DFT 2 of its 5 starts didn't stay whole, and the lowest of those became Al(CH3CH(CH2)CH3)(CH3O)* + CH3CH(CH2)CH3*, so this minimum may be a high and short-lived one, whose energy is no guide to how strongly the face binds it."]}, "run_times": ["a search for a fragment's poses with the learned potential PET-MAD (144 atoms): 1,232 s on 16 vCPUs (AMD EPYC).", "relaxations with a learned potential, and not DFT (144 atoms): 40 s on one shared H100.", "rev-vdW-DF2 relaxation of a slab, 6 runs (112 to 144 atoms): 74 to 1,805 s each on 16 vCPUs (AMD EPYC, Intel Xeon).", "rev-vdW-DF2 single point on a slab, with a search for lower electronic states, 3 runs (112 to 144 atoms): 42 to 603 s each on 16 vCPUs (AMD EPYC, Intel Xeon).", "r²SCAN+rVV10 single point on a slab, with a search for lower electronic states, 2 runs (112 to 144 atoms): 257 to 338 s each on 16 vCPUs (AMD EPYC).", "optB88-vdW single point on a slab, with a search for lower electronic states, 2 runs (112 to 144 atoms): 103 to 191 s each on 16 vCPUs (AMD EPYC, Intel Xeon).", "RPBE single point on a slab, with a search for lower electronic states, 2 runs (112 to 144 atoms): 89 to 131 s each on 16 vCPUs (AMD EPYC, Intel Xeon).", "rev-vdW-DF2 force constants of an adsorbate by finite differences in the DFT code, 6 runs (144 atoms): 837 to 2,259 s each on 16 vCPUs (AMD EPYC, Intel Xeon)."]}